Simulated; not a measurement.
{"material": "amorphous Si₅₀B₃₁Ti₁₉ oxide", "nominal_atomic_percent": {"B": 10.9, "O": 64.85, "Si": 17.57, "Ti": 6.68}, "how_its_cells_were_made": "The learned potential PET-MAD-S 1.6 cooled 6 melts of about 99 atoms (starting temperature 4300 to 4500 K) at 120 K/ps, with its pressure corrected to DFT's, to 45% of their starting temperature, and then to 300 K in a few ps. VASP, in r²SCAN+rVV10 without spin, then relaxed each glass's atoms and volume at 0 K. Springs kept the hot anions from pairing. So fast a quench leaves more disorder than a real glass has, and the composition may really crystallise or unmix.", "cell": "Number 1 of 6. One cell's values scatter about the glass's.", "atoms_in_the_cell": {"B": 10, "O": 63, "Si": 17, "Ti": 7}, "structure": {"method": "A learned potential's quench, last relaxed in r²SCAN+rVV10 by our DFT code.", "cubic_cell_side_angstrom": 11.101, "positions_angstrom": {"B": [[0.67, 1.71, 6.76], [2.95, 5.42, 6.13], [10.48, 1.53, 2.88], [3.48, 9.55, 3.06], [8.82, 6.39, 9.0], [2.08, 8.82, 8.52], [3.87, 11.06, 8.41], [9.82, 1.96, 5.23], [4.55, 8.88, 8.7], [10.3, 9.24, 4.23]], "O": [[4.49, 10.15, 9.24], [0.91, 2.01, 10.05], [7.02, 3.08, 3.64], [3.45, 4.72, 1.52], [0.01, 8.78, 3.23], [1.2, 10.39, 0.9], [10.66, 4.61, 3.82], [7.28, 2.15, 1.19], [10.39, 10.56, 10.19], [2.91, 5.38, 7.5], [4.12, 10.99, 7.07], [8.94, 9.29, 4.1], [1.71, 6.74, 1.63], [9.01, 1.03, 8.66], [6.26, 8.23, 11.0], [3.93, 8.95, 4.2], [3.75, 6.35, 5.54], [7.8, 9.95, 9.51], [8.13, 5.22, 8.85], [6.86, 0.53, 7.33], [2.95, 5.97, 10.41], [10.84, 8.32, 0.29], [6.65, 8.85, 2.76], [8.71, 4.26, 2.01], [4.88, 6.37, 2.99], [6.91, 5.07, 6.47], [5.34, 1.9, 5.41], [10.89, 9.62, 5.38], [1.09, 4.43, 0.55], [5.79, 8.3, 8.52], [0.53, 0.4, 7.04], [7.73, 0.12, 2.81], [3.12, 3.35, 9.41], [7.29, 2.97, 7.99], [2.03, 1.68, 1.59], [4.53, 3.78, 3.68], [3.37, 8.28, 8.35], [8.2, 5.64, 4.18], [6.07, 4.47, 1.63], [8.22, 7.48, 9.49], [9.63, 1.9, 3.89], [1.62, 9.15, 9.75], [0.33, 6.36, 6.04], [9.84, 9.75, 7.79], [10.06, 4.48, 6.71], [10.13, 6.47, 8.55], [6.53, 10.26, 4.95], [3.91, 9.12, 1.83], [0.25, 0.51, 3.12], [6.46, 7.34, 5.23], [8.81, 6.89, 6.4], [8.83, 1.77, 6.11], [0.03, 2.32, 5.67], [10.47, 2.16, 1.66], [5.51, 4.84, 8.73], [1.33, 9.03, 7.4], [1.46, 2.52, 7.51], [6.03, 10.88, 0.85], [2.97, 0.81, 8.95], [9.82, 6.53, 2.26], [2.19, 4.55, 5.39], [2.63, 10.62, 3.15], [5.34, 1.34, 2.83]], "Si": [[6.93, 4.54, 8.01], [10.13, 6.1, 6.97], [1.56, 0.22, 2.17], [2.29, 5.52, 0.73], [7.5, 9.88, 3.71], [2.11, 2.16, 8.97], [6.6, 0.86, 1.89], [7.59, 6.23, 5.56], [0.47, 9.63, 10.79], [9.23, 10.57, 9.06], [7.02, 8.52, 9.6], [5.52, 2.53, 3.94], [4.73, 4.85, 2.46], [9.35, 5.25, 3.11], [7.31, 3.51, 2.09], [0.08, 9.95, 6.9], [8.03, 1.64, 7.53]], "Ti": [[0.81, 2.65, 0.65], [0.11, 7.58, 1.88], [3.71, 5.01, 9.04], [5.63, 0.25, 6.1], [0.37, 4.56, 5.45], [4.79, 7.35, 4.5], [5.64, 9.17, 1.29]]}}, "density": {"method": "The volume that VASP's r²SCAN+rVV10 gave after the learned potential's quench.", "known_error": "It was 4% from the measured density (root mean square) in 45 oxide glasses and dense films.", "g_per_cm3": 2.34}, "thermal_conductivity": {"method": "Calculated by the harmonic theory of Allen and Feldman, in r²SCAN+rVV10 without spin, by our plane-wave PAW DFT code. That relaxed the cell's atoms again at its volume, to 0.003 eV/Å, and found its force constants by perturbation theory, at 500 eV and Γ. They were interpolated to 4×4×4 wavevectors, with the long-ranged forces of the Born charges. A mode's diffusivity sums its couplings to the others by the heat flux, and we gave that sum's delta function a Gaussian's standard deviation of 1.6 meV, which is four spacings of the lower half of the modes. The modes have Bose–Einstein statistics, and the structure is frozen at every temperature. Anharmonicity, the long free paths of sound waves, any electrons' heat and a film's interfaces are left out.", "known_error": "It usually reads low, and it failed its check on films. For about 55 bulk oxide glasses at room temperature, it gave a median 0.8 of the measured value, and 0.65 to 1.1 for eight in ten. About a quarter of those were measured as diffusivities, which we multiplied by our own heat capacities. For 19 oxide and nitride films the median was 0.8 too, but that range was 0.5 to 1.6, and it predicted the changes between one laboratory's films no better than assuming none. In–Zn and In–Ga–Zn oxides read 0.45 to 0.75, and no oxide of Hf or Zr could be checked. Other temperatures are nearly unchecked, and the cold values can be much lower still, as Si₃N₄'s was at 100 K.", "at_300_k_w_per_m_k": 0.674, "along_x_y_and_z_at_300_k_w_per_m_k": [0.745, 0.586, 0.689], "by_temperature_w_per_m_k": {"100 K": 0.374, "150 K": 0.488, "200 K": 0.567, "250 K": 0.627, "300 K": 0.674, "400 K": 0.741, "500 K": 0.786, "600 K": 0.817}}, "dielectric_response": {"method": "Perturbation theory in r²SCAN+rVV10 by our DFT code, on a shifted 2×2×2 mesh, with the ions' part from the harmonic modes at Γ. One soft mode can dominate that part in a cell.", "known_error": "These weren't themselves checked against measurements. In 356 oxide cells both constants were a median 2% above those of a method in VASP, whose static constant erred by about 25% against measured oxides. That one was 1.6 to 1.8 times too high for five of nine films with much La or Zr, and only 0.4 to 0.6 of the four highest measured constants, those of Nb₂O₅, SrTa₂O₆, LaLuO₃ and a bismuth borate.", "electronic_dielectric_constant": 2.51, "static_dielectric_constant": 4.64, "mean_born_charges_e": {"B": 2.45, "O": -1.72, "Si": 3.42, "Ti": 3.68}}, "run_times": ["r²SCAN+rVV10 relaxation, perturbation theory with a field and Allen–Feldman sums in our DFT code (97 atoms): 433 s on 16 vCPUs (AMD EPYC)."]}